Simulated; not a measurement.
{"formula": "LiTeI4", "space_group": "Cccm", "property": "band gap", "method": {"name": "HSE06, without phonons or spin–orbit coupling, but for the values that name the coupling", "program": "dft", "known_error": "In our tests HSE06 closed several narrow gaps, of up to 0.3 eV, and an optical one of 0.75 eV. A zero can also be false where the real crystal has a lower symmetry."}, "notes": ["The calculation keeps the crystal's symmetry, so it could miss a gap that needs orbitals or charges to order, or atoms to pair."], "caution": "The crystal's structure or ground state is in some doubt; see the notes after the results.", "values": {"band_gap_eV": 0.0, "band_gap_with_spin_orbit_eV": 0.0}, "structure": {"cell": {"a": 8.667, "b": 11.728, "c": 8.595}, "sites": [["Li", "4a", 0, 0, 0.25], ["Te", "4e", 0.25, 0.25, 0], ["I", "8h", 0, 0.2529, 0.25], ["I", "8l", 0.2418, 0, 0]], "relaxed_in": "r²SCAN+rVV10", "starting_structure": "a guess, made by putting other elements into another crystal's structure, and relaxing or resizing it with learned potentials"}, "ground_state": {"method": "r²SCAN+rVV10", "program": "dft", "energy_above_hull_meV_per_atom": 34, "band_gap_eV": 0.0, "band_gap_with_spin_orbit_eV": 0.0, "magnetic_order": "none"}, "notes_on_the_results": {"notes": ["When HSE06 is made self-consistent with spin–orbit coupling, there is still no gap.", "The remaining notes are on the crystal's structure and ground state.", "In our runs, under 1% of the halogen-rich crystals that began from a measured structure were metals without moments. So the real crystal may distort, split its valences or take moments, and have a gap, though HSE06 seldom opened one in such a metal's own structure."]}, "run_times": {"this_property": ["HSE06 single point with band energies (12 atoms, 48 k-points, bands at 10 k-points): 36 s on 32 vCPUs (Intel Xeon).", "r²SCAN+SOC single point with band energies (12 atoms, 60 k-points, with a search for the band edges over many further k-points): 56 s on 16 vCPUs (Intel Xeon).", "HSE06+SOC single point with band energies (12 atoms, 48 k-points, bands at 2 k-points): 7.9 min on 16 vCPUs (Intel Xeon).", "r²SCAN single point (12 atoms, 36 k-points): 22 s on 4 vCPUs (Intel Xeon).", "r²SCAN single point (12 atoms, 192 k-points): 12 s on 16 vCPUs (Intel Xeon).", "r²SCAN single point with band energies (12 atoms, 128 k-points, bands at 112 k-points): 17 s on 16 vCPUs (Intel Xeon).", "Together these used 2.8 vCPU-hours."]}}